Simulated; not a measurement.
{"formula": "FeAlF5", "space_group": "Immm", "property": "electric field gradients and quadrupole couplings", "method": {"name": "r²SCAN+U (U = 2.5 eV on Fe)", "program": "dft", "known_error": "In our tests on 74 crystals, none a known magnet or with a U, 83 quadrupole couplings lay typically 10% from the measured ones, but small ones can be far off, and in four salts with nearly degenerate d orbitals Fe's Mössbauer splittings were mostly 1.6 to 3 times too large."}, "notes": ["The gradients are for atoms at rest. Vzz is the tensor's principal value of largest size. A coupling is the size of eQVzz/h, for the isotope's tabulated quadrupole moment Q (Stone, IAEA, INDC(NDS)-0833, 2021). A site's number counts its element's sites in the structure's order.", "The gradients are those of the magnetic state, whose order, uneven filling of the orbitals or slight distortion can give a site a gradient or an asymmetry that the structure's symmetry forbids. Where it makes a site's atoms differ, the largest is given. An NQR line leaves out the hyperfine field of that order, which would split it.", "The remaining notes are on the crystal's structure and ground state.", "In our tests on five chlorides and bromides, the gap in r²SCAN with a U was up to 1.5 eV too narrow. We have tested no fluoride, whose gap may be several eV too narrow.", "r²SCAN+U can choose the wrong magnetic order, or give one to a crystal that really has none."], "caution": "The crystal's structure or ground state is in some doubt; see the notes after the results.", "values": {"sites": {"Fe": {"Vzz_1e21_V_per_m2": 12.8, "asymmetry": 0.46}, "Al": {"Vzz_1e21_V_per_m2": 0.51, "asymmetry": 0.48, "Vzz_axis": "along a (towards a neighbouring F)", "isotope": "27Al", "quadrupole_coupling_size_MHz": 1.82, "highest_NQR_line_MHz": 0.524}, "F1": {"Vzz_1e21_V_per_m2": 11.6, "asymmetry": 0.18}, "F2": {"Vzz_1e21_V_per_m2": -7.27, "asymmetry": 0.56}, "F3": {"Vzz_1e21_V_per_m2": 11.3, "asymmetry": 0.04}}}, "structure": {"cell": {"a": 3.564, "b": 6.205, "c": 7.476}, "sites": [["Fe", "2a", 0, 0, 0], ["Al", "2c", 0.5, 0.5, 0], ["F", "2d", 0.5, 0, 0.5], ["F", "4h", 0, 0.2926, 0.5], ["F", "4i", 0, 0, 0.2605]], "relaxed_in": "r²SCAN+U (U = 2.5 eV on Fe)", "starting_structure": "a measured one from the Crystallography Open Database"}, "ground_state": {"method": "r²SCAN+U", "program": "dft", "energy_above_hull_meV_per_atom": 16, "magnetic_order": "antiferromagnetic"}, "notes_on_the_results": {"notes": ["By Löwdin's projections, Al's p orbital along the axis of Vzz holds 0.36 electrons, and the two across it 0.36 each on average. These counts move charge from anions to cations, so they compare only between sites with like neighbours, and to about 0.03 electron. In our tests an imbalance of under 0.2 electron followed the gradient poorly.", "The remaining notes are on the crystal's structure and ground state.", "The electrons with a U may settle in several states, and this is the lowest that a search found in this cell."]}, "run_times": {"this_property": ["r²SCAN+U single point with electric field gradients (14 atoms, 288 k-points, spin-polarised): 14 s on 16 vCPUs (AMD EPYC).", "r²SCAN+U single point (14 atoms, 288 k-points, spin-polarised): 16 s on 16 vCPUs (AMD EPYC).", "Together these used 8.0 vCPU-minutes."]}}